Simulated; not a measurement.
{"formula": "KNaCa2Br6", "space_group": "R3", "property": "band gap", "method": {"name": "HSE06, without phonons or spin–orbit coupling, but for the values that name the coupling", "program": "dft"}, "notes": ["The change that spin–orbit coupling makes to the gap is from HSE06 made self-consistent with it."], "values": {"band_gap_eV": 5.82, "gap_type": "direct", "valence_top_at": "Γ", "conduction_bottom_at": "Γ", "least_direct_gap_eV": 5.82, "band_gap_with_spin_orbit_eV": 5.67, "least_direct_gap_with_spin_orbit_eV": 5.67}, "structure": {"cell": {"a": 7.554, "c": 19.697}, "sites": [["K", "3a", 0, 0, 0], ["Na", "3a", 0, 0, 0.4849], ["Ca", "3a", 0, 0, 0.2842], ["Ca", "3a", 0, 0, 0.7904], ["Br", "9b", 0.0111, 0.3676, 0.5441], ["Br", "9b", 0.0152, 0.6084, 0.0459]], "relaxed_in": "r²SCAN+rVV10", "starting_structure": "a calculated one from the Alexandria database"}, "ground_state": {"method": "r²SCAN+rVV10", "program": "dft", "energy_above_hull_meV_per_atom": 31, "band_gap_eV": 5.24, "magnetic_order": "none"}, "notes_on_the_results": {"on_the_method": {"known_error": "In our tests on ten ionic halides to which it gave 4 to 6 eV, HSE06 was 1.1 to 2.6 eV narrower than the measured band gap."}}, "run_times": {"this_property": ["HSE06 single point with band energies (10 atoms, 16 k-points, bands at 2 k-points): 12 s on 16 vCPUs (Intel Xeon).", "r²SCAN+SOC single point with band energies (10 atoms, 25 k-points, with a search for the band edges over many further k-points): 8 s on 16 vCPUs (Intel Xeon).", "HSE06+SOC single point (10 atoms, 16 k-points): 45 s on 16 vCPUs (Intel Xeon).", "r²SCAN single point, 2 runs (10 atoms): 7 s (3×3×3 k-mesh) and 18 s (5×5×5 k-mesh) on 4 vCPUs (Intel Xeon).", "r²SCAN single point with band energies, 2 runs (10 atoms, 3×3×3 k-mesh): 5 s (bands at 3 k-points) and 18 s (bands at 50 k-points) on 4 vCPUs (Intel Xeon).", "Together these used 21 vCPU-minutes."]}}